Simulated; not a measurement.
{"formula": "Ca6As2NS", "space_group": "P2_1/c", "property": "relaxed structure and formation energy", "method": {"name": "r²SCAN", "program": "dft", "known_error": "On compounds other than oxides and halides in our tests, it missed measured formation enthalpies by 0.06 eV per atom and volumes by 1.6% on average. Its competing phases and elements may have used any of our builds. Put on one zero, their energies agreed within 0.13 meV per atom in nine of ten, but about one magnetic run in fifty ended in another state."}, "notes": ["A learned potential took the relaxation's first steps, and DFT finished it. No distortion of lower symmetry was looked for, except any that an order of spins or orbitals brings, so the crystal may be unstable against one.", "The hull is built from a list of measured and predicted phases of these elements, in the same method. Most of those were relaxed by a learned potential and then loosely by DFT, which in a few left the potential's cell as it was.", "The states at the Fermi level are averaged over about 0.1 eV.", "A label such as Ca1 counts that element's sites, in the structure's order.", "Our list of phases has no other structure of this formula, so none was compared."], "caution": "Some of these results are doubtful; see the notes after them.", "structure": {"cell": {"a": 6.701, "b": 7.472, "c": 11.773, "beta": 124.4}, "sites": [["Ca", "4e", 0.1179, 0.0413, 0.2324], ["Ca", "4e", 0.2284, 0.7113, 0.059], ["Ca", "4e", 0.3538, 0.1746, 0.0562], ["As", "4e", 0.2848, 0.0884, 0.7488], ["N", "2a", 0, 0, 0], ["S", "2d", 0.5, 0, 0.5]], "relaxed_in": "r²SCAN", "before_relaxation": {"source": "a calculated one from the Alexandria database", "space_group": "P2_1/c", "cell": {"a": 6.744, "b": 7.486, "c": 11.865, "beta": 124.39}, "sites": [["Ca", "4e", 0.119, 0.0404, 0.2325], ["Ca", "4e", 0.2289, 0.7114, 0.0589], ["Ca", "4e", 0.3529, 0.175, 0.0561], ["As", "4e", 0.2836, 0.0871, 0.7488], ["N", "2a", 0, 0, 0], ["S", "2d", 0.5, 0, 0.5]]}}, "values": {"formation_energy_eV_per_atom": -1.395, "energy_above_hull_meV_per_atom": 95, "cohesive_energy_eV_per_atom": 3.99, "band_gap_eV": 0.0, "states_at_fermi_level_per_eV_per_atom": 0.2, "unenhanced_sommerfeld_coefficient_mJ_per_K2_per_mol_of_atoms": 0.48, "density_g_per_cm3": 2.98, "volume_Å3_per_atom": 24.32, "magnetic_order": "ferromagnetic", "kind_of_order_is_decided_in_this_method": false, "net_moment_μB_per_formula_unit": 1.0, "dimensions_of_bonding": 3, "is_polar": false, "nearest_neighbours_Å": {"Ca–N": 2.4, "Ca–S": 2.73, "Ca–As": 2.95}, "neighbours": {"Ca1": "1 N at 2.40 Å, 1 S at 2.73 Å and 2 As at 2.95 and 2.99 Å [CaNSAs₂, with angles of 88 to 142°]", "Ca2": "1 N at 2.51 Å, 1 S at 2.78 Å, 3 As (1 at 3.03, 1 at 3.11 and 1 at 3.42 Å) and 4 Ca at 3.40 to 3.57 Å", "Ca3": "1 N at 2.45 Å, 1 S at 2.84 Å, 3 As (1 at 2.95, 1 at 3.11 and 1 at 3.44 Å) and 4 Ca at 3.39 to 3.57 Å", "As": "8 Ca at 2.95 to 3.44 Å", "N": "6 Ca (2 at 2.40, 2 at 2.45 and 2 at 2.51 Å)", "S": "6 Ca (2 at 2.73, 2 at 2.78 and 2 at 2.84 Å)"}, "lowest_mixture_of_other_formulas": [{"formula": "Ca3AsN", "space_group": "Pnma", "share_of_atoms": 0.5, "formation_energy_eV_per_atom": -1.296, "structure_is_from": "the Materials Project"}, {"formula": "Ca5As3", "space_group": "P6_3/mcm", "share_of_atoms": 0.267, "formation_energy_eV_per_atom": -1.312, "structure_is_from": "the Materials Project"}, {"formula": "CaS", "space_group": "Fm-3m", "share_of_atoms": 0.2, "formation_energy_eV_per_atom": -2.461, "structure_is_from": "the Materials Project"}, {"formula": "Ca", "share_of_atoms": 0.033}], "energy_above_that_mixture_meV_per_atom": 95}, "notes_on_the_results": {"notes": ["A rougher run with slight opposed spins ended close enough in energy to parallel spins that those may not be the lowest, so the kind of order isn't decided.", "Through its 2 As, 1 N and 1 S, Ca1 shares edges with 6 Ca, and corners with 12 Ca (Ca–N/S/As–Ca 89 to 180°). Through their 3 As, 1 N and 1 S, Ca2 and Ca3 each share edges with 9 Ca, and corners with 13 Ca (Ca–N/As/S–Ca 92 to 180°).", "The formation energy is relative to fcc Ca, black As (not its usual form), N₂ molecules and orthorhombic S₈.", "DFT often gives a metal weak moments that the real one lacks, so this one's may not be real.", "It has no gap, as the valence and conduction bands overlap, by at least 0.21 eV."]}, "run_times": {"relaxation_and_ground_state": ["The learned potential PET-MAD, first guess at the structure, which DFT may not use (20 atoms): 9 s on 4 vCPUs (AMD EPYC).", "r²SCAN single point (20 atoms, 24 k-points, spin-polarised): 50 s on 4 vCPUs (Intel Xeon).", "r²SCAN single point, 14 runs (20 atoms): from 9 s (72 k-points, light settings) to 63 s (72 k-points, spin-polarised, light settings) on 16 vCPUs, summing to 7.0 min.", "r²SCAN relaxation, 3 runs (20 atoms, 5 steps): from 26 s (90 k-points) to 60 s (200 k-points) on 16 vCPUs, summing to 2.0 min.", "r²SCAN single point with band energies, 4 runs (20 atoms, 200 k-points, spin-polarised): from 28 s (bands at 15 k-points) to 76 s (bands at 40 k-points) on 16 vCPUs, summing to 3.3 min.", "Together these used 3.4 vCPU-hours."]}}